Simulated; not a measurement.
{"formula": "HfRuSi", "space_group": "P-62m", "property": "surface energy and work function", "of": {"face": "(0 0 0 1)", "terminations": ["Hf3Si, with Ru3Si2 at 1.84 Å beneath it as cut", "Ru3Si2, with Hf3Si at 1.83 Å beneath it as cut"]}, "method": {"name": "r²SCAN on a slab", "program": "dft", "known_error": "In our r²SCAN tests, work functions were 0.2 eV too low on average and up to 0.7 (37 faces of 16 crystals), and five elements' mean surface energies within 21% of measurement; compounds' are untested."}, "notes": ["The surface stress is rough: in our test on one face of a metal, it went from 0.8 to 1.9 N/m with the mesh and the thickness.", "The cut breaks 23.7 Hf–Ru (2.90 to 3.02 Å), 15.8 Hf–Si (2.71 Å) and 7.9 Ru–Si (2.45 Å) bonds per nm², for the two new faces together.", "The slab's two sides differ, so its energy and stress are their means, and any pair of numbers is in the order of the terminations.", "The slab is bare and stoichiometric. A learned potential (PET-OMat) chose its cut and starting positions, from which r²SCAN relaxed it, with its middle held. A reconstruction may have been missed, and no other thickness was tried.", "The values leave out spin–orbit coupling.", "The remaining notes are on the crystal's structure and ground state.", "A real form can lie above another if it is made at high pressure or temperature. DFT can also misrank two forms, as r²SCAN puts rutile above anatase, and hcp Co above bcc."], "caution": "The crystal's structure or ground state is in some doubt; see the notes after the results.", "values": {"mean_surface_energy_J_per_m2": 2.79, "work_function_eV": [4.16, 4.92], "mean_tensile_surface_stress_averaged_over_directions_N_per_m": 2.0, "outer_atoms_move_out_from_slab_middle_A": [{"Hf": -0.07, "Si": 0.15}, {"Ru": -0.28, "Si": 0.17}]}, "structure": {"cell": {"a": 6.626, "c": 3.671}, "sites": [["Hf", "3f", 0.415, 0, 0], ["Ru", "3g", 0.7545, 0, 0.5], ["Si", "1a", 0, 0, 0], ["Si", "2d", "1/3", "2/3", 0.5]], "relaxed_in": "r²SCAN", "starting_structure": "a calculated one from the Materials Project", "slab": {"atoms": 27, "thickness_A": 11.0, "surface_cell": {"a": 6.63, "b": 6.63, "gamma": 120.0}}}, "ground_state": {"method": "r²SCAN", "program": "dft", "energy_above_hull_meV_per_atom": 12, "magnetic_order": "none"}, "notes_on_the_results": {"notes": ["The remaining notes are on the crystal's structure and ground state.", "The crystal lies 12 meV per atom above another structure of this formula, one from the Materials Project in space group Ima2."]}, "run_times": {"this_property": ["The learned potential PET-OMat, first guess at the structure, which DFT may not use (9 atoms): 10 s on 4 vCPUs (AMD EPYC).", "The learned potential PET-OMat, screening and relaxations of candidate slabs, 3 runs (at most 112 atoms): from 21 s (1 face) to 5.5 min (11 faces) on 16 vCPUs (AMD EPYC), summing to 7.0 min.", "r²SCAN relaxation in a fixed cell, 3 runs (cell with vacuum): from 27 s (27 atoms, 36 k-points, 5 steps) to 1.7 min (45 atoms, 25 k-points, 6 steps) on 16 vCPUs (AMD EPYC), summing to 3.1 min.", "r²SCAN single point, 3 runs (cell with vacuum): from 25 s (27 atoms, 81 k-points) to 1.9 min (45 atoms, 64 k-points) on 16 vCPUs (AMD EPYC), summing to 3.0 min.", "r²SCAN single point, 3 runs (9 atoms): from 32 s (1,458 k-points) to 2.1 min (1,728 k-points) on 4 vCPUs (AMD EPYC), summing to 4.5 min.", "Together these used 3.8 vCPU-hours.", "These runs were for 3 cuts of its faces together."]}}